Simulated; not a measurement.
{"formula": "Pd9InSb2", "space_group": "P4/mmm", "property": "electric field gradients and quadrupole couplings", "method": {"name": "r²SCAN", "program": "our DFT code", "known_error": "In our tests on 74 crystals, 83 quadrupole couplings of various elements lay typically 10% from the measured ones, and within 25% four times in five, though small ones can be far off."}, "notes": ["The gradients are for atoms at rest. Vzz is the tensor's principal value of largest size. A coupling is the size of eQVzz/h, for the isotope's tabulated quadrupole moment Q (Stone, IAEA, INDC(NDS)-0833, 2021). A site's number counts its element's sites in the structure's order.", "Spin–orbit coupling is left out, which can move the gradients at and beside In and Sb. In our tests it moved some heavy elements' by next to nothing, and Bi's in Bi₂Se₃ by over half."], "caution": "Some of these results are doubtful; see the notes after them.", "structure": {"cell": {"a": 4.015, "c": 12.008}, "sites": [["Pd", "1a", 0, 0, 0], ["Pd", "2e", 0, 0.5, 0.5], ["Pd", "2g", 0, 0, 0.3361], ["Pd", "4i", 0, 0.5, 0.168], ["In", "1c", 0.5, 0.5, 0], ["Sb", "2h", 0.5, 0.5, 0.329]], "relaxed_in": "r²SCAN", "starting_structure": "a calculated one from the Alexandria database"}, "values": {"sites": {"Pd1": {"Vzz_1e21_V_per_m2": -5.67, "asymmetry": 0.0, "isotope": "105Pd", "quadrupole_coupling_size_MHz": 90.5, "highest_NQR_line_MHz": 27.2}, "Pd2": {"Vzz_1e21_V_per_m2": -8.63, "asymmetry": 0.05, "isotope": "105Pd", "quadrupole_coupling_size_MHz": 138, "highest_NQR_line_MHz": 41.3}, "Pd3": {"Vzz_1e21_V_per_m2": -8.81, "asymmetry": 0.0, "isotope": "105Pd", "quadrupole_coupling_size_MHz": 141, "highest_NQR_line_MHz": 42.2}, "Pd4": {"Vzz_1e21_V_per_m2": -7.67, "asymmetry": 0.19, "isotope": "105Pd", "quadrupole_coupling_size_MHz": 122, "highest_NQR_line_MHz": 36.5}, "In": {"Vzz_1e21_V_per_m2": 1.06, "asymmetry": 0.0, "isotope": "115In", "quadrupole_coupling_size_MHz": 19.9, "highest_NQR_line_MHz": 3.31}, "Sb": {"Vzz_1e21_V_per_m2": 1.45, "asymmetry": 0.0, "Vzz_axis": "along c", "isotope": "121Sb", "quadrupole_coupling_size_MHz": 19.0, "highest_NQR_line_MHz": 5.71}}}, "ground_state": {"method": "r²SCAN", "program": "our DFT code", "energy_above_hull_meV_per_atom": 21, "magnetic_order": "none"}, "notes_on_the_results": {"notes": ["At Sb, a coarser mesh of k-points changes the gradient by 14%.", "By Löwdin's projections, Sb's p orbital along the axis of Vzz holds 1.01 electrons, and the two across it 1.04 each on average. These counts move charge from anions to cations, so they compare only between sites with like neighbours, and to about 0.03 electron. In our tests an imbalance of under 0.2 electron followed the gradient poorly.", "The gradient at Pd1, Pd2, Pd3 and Pd4 is what is left of large parts that cancel. In our repeats of gradients over 0.3 × 10²¹ V/m² that passed our other checks, our DFT code's and VASP's sizes differed by over a quarter at 3 of 36 sites of Pd and 12 of 55 of Pt.", "At Pd1, Pd2, Pd3, Pd4 and In, a coarser mesh of k-points may change the gradient by up to a quarter, or by 0.04 × 10²¹ V/m² where it is small."]}, "run_times": {"this_property": ["Our DFT code, r²SCAN single point with electric field gradients (12 atoms, 968 k-points): 14 s on 16 vCPUs (AMD EPYC).", "Our DFT code, r²SCAN single point with electric field gradients (12 atoms, 432 k-points): 28 s on 4 vCPUs (AMD EPYC).", "Our DFT code, r²SCAN single point (12 atoms, 432 k-points): 33 s on 4 vCPUs (AMD EPYC).", "Together these used 7.8 vCPU-minutes."]}}